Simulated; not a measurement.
{"series": "Wet etching of SiH(SiH₃)(OH)–H, with 3 further water molecules", "what_changes": "the etchant", "about": "These values are gathered from the members' own records, and the series may have further members that aren't given here. A pair of members is compared in the methods that have both. The methods disagree on it if two put it in opposite orders, each by more than any stated margin, and it's otherwise too close to tell if one is within that margin. Signs are counted likewise. A percentage is null where the mean size is within the margin. Agreement between methods doesn't show that they're right.", "quantities": [{"quantity": "the free-energy barrier at 25 °C, in kJ/mol, as the largest rise from the separate reactants, their complex or an intermediate", "methods_and_checks": ["Each cluster is a free molecule, whose name gives the bond that breaks after a dash, or as atoms 1 and 2 of its SMILES, and one step's rate isn't a film's etch rate. The functionals' values are def2-TZVPD single points by PySCF 2.15.1, in SMD water unless another continuum is named, on B3LYP-D4's structures, which a learned potential proposed, and with B3LYP-D4's vibrations. Any CCSD(T) is Psi4 1.11's DLPNO, with MP2's correction to the basis limit and ωB97M-V's solvation. The separate reactants are the cluster alone, and the etchant with its waters, each at 1 mol/L but for water, which is pure. Every method's barrier is along the path whose top is the lowest found by ωB97M-V, though it may start from a minimum beside that path, and every method's highest free energy is on that same path, which needn't be the lowest by the other methods. These calculations missed their check against measurements. ωB97M-V's barriers are 13 kJ/mol (17%) off on average for molecules in water, and order 49 of 53 clearly different pairs rightly, but its differences are about as far off as the measured ones are large. Against films' etch rates it's 27 kJ/mol (30%) off for Si, Ge and their compounds, and 44 (54%) too low for metals' oxides. It orders only 24 of 35 clear pairs of films rightly, and wrongly makes nitride faster than silica in dilute HF, and Ge slower than Si in H₂O₂.", {"for": ["OH⁻"], "about": "Water's own path also runs in such a bath, so a barrier above water's doesn't mean that this etchant slows the step."}, {"for": ["H₂O₂, as an oxidant", "HO₂⁻, as an oxidant", "peracetic acid, as an oxidant"], "about": "In our oxidations by peroxides, ωB97M-V is on average 14 kJ/mol (about 12% of the barrier) above CCSD(T) at 100 highest saddles whose O–O is over 1.7 Å, by up to 49, but on average level with it at 292 shorter ones. So a barrier with a long O–O is probably too high, and its choice between two mechanisms with unlike O–O lengths is unreliable."}, {"for": ["H₂O₂, as an oxidant", "HO₂⁻, as an oxidant", "peracetic acid, as an oxidant"], "about": "The products' complex is the lowest oxidised form that was found, which may lie further steps beyond the last saddle."}], "members": [{"member": "water", "note": "Associative.", "ωB97M-V": 105.5, "PBE0-D3(BJ)": 90.9, "r²SCAN-D4": 80.1, "LC-ωPBE-D3(BJ)": 106.8, "CCSD(T)": 114.7, "ωB97M-V in C-PCM": 107.9}, {"member": "OH⁻", "note": "Associative.", "ωB97M-V": 51.5, "PBE0-D3(BJ)": 53.6, "r²SCAN-D4": 53.6, "LC-ωPBE-D3(BJ)": 54.1, "CCSD(T)": 60.6, "ωB97M-V in C-PCM": 51.0}, {"member": "HF", "note": "Associative.", "ωB97M-V": 64.3, "PBE0-D3(BJ)": 56.2, "r²SCAN-D4": 47.6, "LC-ωPBE-D3(BJ)": 66.5, "CCSD(T)": 73.2, "ωB97M-V in C-PCM": 68.9}, {"member": "F⁻", "note": "Associative.", "ωB97M-V": 84.9, "PBE0-D3(BJ)": 76.4, "r²SCAN-D4": 61.7, "LC-ωPBE-D3(BJ)": 92.0, "CCSD(T)": 93.5, "ωB97M-V in C-PCM": 75.7}, {"member": "HF₂⁻", "note": "Associative.", "ωB97M-V": 64.1, "PBE0-D3(BJ)": 64.5, "r²SCAN-D4": 54.5, "LC-ωPBE-D3(BJ)": 70.8, "CCSD(T)": 73.8}, {"member": "H₂O₂, as an oxidant", "note": "Oxidation in several steps.", "ωB97M-V": 123.7, "PBE0-D3(BJ)": 102.1, "r²SCAN-D4": 68.6, "LC-ωPBE-D3(BJ)": 140.1, "CCSD(T)": 123.9, "ωB97M-V in C-PCM": 129.2}, {"member": "HO₂⁻, as an oxidant", "note": "Oxidation in several steps.", "ωB97M-V": 66.2, "PBE0-D3(BJ)": 51.7, "r²SCAN-D4": 31.2, "LC-ωPBE-D3(BJ)": 92.3, "CCSD(T)": 53.8, "ωB97M-V in C-PCM": 59.8}, {"member": "peracetic acid, as an oxidant", "note": "Oxidation in several steps.", "ωB97M-V": 98.2, "PBE0-D3(BJ)": 81.3, "r²SCAN-D4": 62.7, "LC-ωPBE-D3(BJ)": 114.3, "ωB97M-V in C-PCM": 106.0}]}, {"quantity": "the path's highest free energy above the separate reactants at 25 °C, in kJ/mol", "methods_and_checks": ["Each cluster is a free molecule, whose name gives the bond that breaks after a dash, or as atoms 1 and 2 of its SMILES, and one step's rate isn't a film's etch rate. The functionals' values are def2-TZVPD single points by PySCF 2.15.1, in SMD water unless another continuum is named, on B3LYP-D4's structures, which a learned potential proposed, and with B3LYP-D4's vibrations. Any CCSD(T) is Psi4 1.11's DLPNO, with MP2's correction to the basis limit and ωB97M-V's solvation. The separate reactants are the cluster alone, and the etchant with its waters, each at 1 mol/L but for water, which is pure. Every method's barrier is along the path whose top is the lowest found by ωB97M-V, though it may start from a minimum beside that path, and every method's highest free energy is on that same path, which needn't be the lowest by the other methods. These calculations missed their check against measurements. ωB97M-V's barriers are 13 kJ/mol (17%) off on average for molecules in water, and order 49 of 53 clearly different pairs rightly, but its differences are about as far off as the measured ones are large. Against films' etch rates it's 27 kJ/mol (30%) off for Si, Ge and their compounds, and 44 (54%) too low for metals' oxides. It orders only 24 of 35 clear pairs of films rightly, and wrongly makes nitride faster than silica in dilute HF, and Ge slower than Si in H₂O₂.", {"for": ["OH⁻"], "about": "Water's own path also runs in such a bath, so a barrier above water's doesn't mean that this etchant slows the step."}, {"for": ["H₂O₂, as an oxidant", "HO₂⁻, as an oxidant", "peracetic acid, as an oxidant"], "about": "In our oxidations by peroxides, ωB97M-V is on average 14 kJ/mol (about 12% of the barrier) above CCSD(T) at 100 highest saddles whose O–O is over 1.7 Å, by up to 49, but on average level with it at 292 shorter ones. So a barrier with a long O–O is probably too high, and its choice between two mechanisms with unlike O–O lengths is unreliable."}, {"for": ["H₂O₂, as an oxidant", "HO₂⁻, as an oxidant", "peracetic acid, as an oxidant"], "about": "The products' complex is the lowest oxidised form that was found, which may lie further steps beyond the last saddle."}], "members": [{"member": "water", "ωB97M-V": 105.5, "PBE0-D3(BJ)": 90.9, "r²SCAN-D4": 80.1, "LC-ωPBE-D3(BJ)": 106.8, "CCSD(T)": 114.7, "ωB97M-V in C-PCM": 107.9}, {"member": "OH⁻", "ωB97M-V": 38.9, "PBE0-D3(BJ)": 40.1, "r²SCAN-D4": 34.2, "LC-ωPBE-D3(BJ)": 47.6, "CCSD(T)": 46.4, "ωB97M-V in C-PCM": 34.1}, {"member": "HF", "ωB97M-V": 64.3, "PBE0-D3(BJ)": 56.2, "r²SCAN-D4": 47.6, "LC-ωPBE-D3(BJ)": 66.5, "CCSD(T)": 73.2, "ωB97M-V in C-PCM": 68.9}, {"member": "F⁻", "ωB97M-V": 84.9, "PBE0-D3(BJ)": 76.4, "r²SCAN-D4": 61.7, "LC-ωPBE-D3(BJ)": 92.0, "CCSD(T)": 93.5, "ωB97M-V in C-PCM": 75.7}, {"member": "HF₂⁻", "ωB97M-V": 64.1, "PBE0-D3(BJ)": 64.5, "r²SCAN-D4": 54.5, "LC-ωPBE-D3(BJ)": 70.8, "CCSD(T)": 73.8}, {"member": "H₂O₂, as an oxidant", "ωB97M-V": 123.7, "PBE0-D3(BJ)": 102.1, "r²SCAN-D4": 68.6, "LC-ωPBE-D3(BJ)": 140.1, "CCSD(T)": 123.9, "ωB97M-V in C-PCM": 129.2}, {"member": "HO₂⁻, as an oxidant", "ωB97M-V": 66.2, "PBE0-D3(BJ)": 51.3, "r²SCAN-D4": 27.3, "LC-ωPBE-D3(BJ)": 92.3, "CCSD(T)": 53.8, "ωB97M-V in C-PCM": 57.0}, {"member": "peracetic acid, as an oxidant", "ωB97M-V": 98.2, "PBE0-D3(BJ)": 81.3, "r²SCAN-D4": 62.7, "LC-ωPBE-D3(BJ)": 114.3, "ωB97M-V in C-PCM": 106.0}]}, {"quantity": "the free energy of the whole reaction with the neutral reagent, between separate molecules with no explicit water at 25 °C, in kJ/mol", "methods_and_checks": ["Each cluster is a free molecule, whose name gives the bond that breaks after a dash, or as atoms 1 and 2 of its SMILES, and one step's rate isn't a film's etch rate. The functionals' values are def2-TZVPD single points by PySCF 2.15.1, in SMD water unless another continuum is named, on B3LYP-D4's structures, which a learned potential proposed, and with B3LYP-D4's vibrations. Any CCSD(T) is Psi4 1.11's DLPNO, with MP2's correction to the basis limit and ωB97M-V's solvation. The separate reactants are the cluster alone, and the etchant with its waters, each at 1 mol/L but for water, which is pure.", "Against eight measured equilibria, ωB97M-V's net reactions are 28 kJ/mol (109%) too favourable for the four in which HF replaces a borate's OH, and 6 (47%) off on average for the rest.", {"for": ["HF"], "about": "Against the NBS tables (Wagman et al., J. Phys. Chem. Ref. Data 11, Suppl. 2, 1982), ωB97M-V in SMD hydrates a lone HF 14 kJ/mol (43%) too weakly, and a water 4 kJ/mol (16%) too strongly, which by itself makes the side with HF too high."}], "members": [{"member": "water", "ωB97M-V": -78.4, "PBE0-D3(BJ)": -70.6, "r²SCAN-D4": -82.7, "LC-ωPBE-D3(BJ)": -74.2, "CCSD(T)": -77.1, "ωB97M-V in C-PCM": -85.9}, {"member": "HF", "ωB97M-V": -113.0, "PBE0-D3(BJ)": -104.0, "r²SCAN-D4": -119.8, "LC-ωPBE-D3(BJ)": -107.6, "CCSD(T)": -111.3, "ωB97M-V in C-PCM": -117.6}, {"member": "H₂O₂, as an oxidant", "ωB97M-V": -435.9, "PBE0-D3(BJ)": -428.8, "r²SCAN-D4": -431.9, "LC-ωPBE-D3(BJ)": -436.2, "CCSD(T)": -447.4, "ωB97M-V in C-PCM": -433.5}, {"member": "peracetic acid, as an oxidant", "ωB97M-V": -439.3, "PBE0-D3(BJ)": -429.8, "r²SCAN-D4": -425.7, "LC-ωPBE-D3(BJ)": -440.6, "CCSD(T)": -448.0, "ωB97M-V in C-PCM": -434.9}], "agreement": {"margin": 4.0, "all methods": {"on_each_member's_sign": {"agree": 4, "disagree": 0}, "on_each_pair's_order": {"agree": 5, "disagree": 1}}, "PBE0-D3(BJ) against ωB97M-V": {"on_each_member's_sign": {"agree": 4, "disagree": 0}, "on_each_pair's_order": {"agree": 5, "disagree": 0, "too_close_to_tell": 1}, "mean_difference": 8.35, "mean_absolute_difference_as_percent_of_the_mean_size": 3.1, "mean_absolute_difference_in_changes_between_members_as_percent_of_their_mean_size": 0.6}, "r²SCAN-D4 against ωB97M-V": {"on_each_member's_sign": {"agree": 4, "disagree": 0}, "on_each_pair's_order": {"agree": 5, "disagree": 0, "too_close_to_tell": 1}, "mean_difference": 1.63, "mean_absolute_difference_as_percent_of_the_mean_size": 2.7, "mean_absolute_difference_in_changes_between_members_as_percent_of_their_mean_size": 4.9}, "LC-ωPBE-D3(BJ) against ωB97M-V": {"on_each_member's_sign": {"agree": 4, "disagree": 0}, "on_each_pair's_order": {"agree": 5, "disagree": 0, "too_close_to_tell": 1}, "mean_difference": 2.0, "mean_absolute_difference_as_percent_of_the_mean_size": 1.1, "mean_absolute_difference_in_changes_between_members_as_percent_of_their_mean_size": 1.8}, "CCSD(T) against ωB97M-V": {"on_each_member's_sign": {"agree": 4, "disagree": 0}, "on_each_pair's_order": {"agree": 5, "disagree": 0, "too_close_to_tell": 1}, "mean_difference": -4.3, "mean_absolute_difference_as_percent_of_the_mean_size": 2.2, "mean_absolute_difference_in_changes_between_members_as_percent_of_their_mean_size": 3.5}, "ωB97M-V in C-PCM against ωB97M-V": {"on_each_member's_sign": {"agree": 4, "disagree": 0}, "on_each_pair's_order": {"agree": 5, "disagree": 0, "too_close_to_tell": 1}, "mean_difference": -1.32, "mean_absolute_difference_as_percent_of_the_mean_size": 1.8, "mean_absolute_difference_in_changes_between_members_as_percent_of_their_mean_size": 3.0}}}]}